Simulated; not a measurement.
{"material": "amorphous Zn₃₀Ga₂₉In₂₂Zr₁₉ oxide", "family": "amorphous oxide semiconductors", "design": {"base": "Zn", "second": "Zr", "second_percent": 19, "third": "Ga", "third_percent": 29, "fourth": "In", "fourth_percent": 22}, "nominal_atomic_percent": {"Ga": 11.86, "In": 9.0, "O": 59.1, "Zn": 12.27, "Zr": 7.77}, "method": "One cell of this glass, which learned potentials quenched from the melt and DFT then relaxed. One cell's values scatter about the glass's. Springs kept the hot anions from pairing. So fast a quench leaves more disorder than a real glass has, and the composition may really crystallise or unmix. VASP then calculated the cells in r²SCAN+rVV10 at one k-point, without spin. A learned potential proposes how the ions follow a strain or a field, and directions in which it slides are pinned. That can leave one cell's modulus a fifth too high. The moduli are Voigt's averages, an upper bound. Neighbours are counted within 1.32 times the cation's usual distance to its three nearest anions, and their means are over the cations. The mean bond length averages each kind of bond's median. The formation energy is from the elements' crystals and molecules, with no correction. The electrons' responses are plain r²SCAN's. The spectrum is of independent electrons on a finer mesh, with the empty bands raised by HSE06's shift. Tauc's line is fitted where α is 30,000 to 200,000 per cm, and no gap is given where it ends well below the cells' lowest transitions. The index is at 633 nm, from ε∞ in a finite field, with that spectrum's dispersion.", "check_against_measurements": {"summary": "Against measurements on dense films and bulk glasses of oxides and oxynitrides, this method's mean error, and its root-mean-square error in a change, were: density 1% low and 5% (45 cases); Young's modulus 18% low and 21% (29 cases); index 1% high and 3% (34 cases); dielectric constant κ 3% low and 37% (76 cases); Tauc gap 13% low and 23% (31 cases, and 1 with no value). Over amorphous materials of all sorts, they were 1% high and 2% for 50 bond lengths, and 1% high and 13% for 53 coordination numbers. No formation energy or thermal conductivity was compared.", "properties": {"density": {"bar": "met", "least_change_taken_as_resolved": "12%"}, "Young's modulus": {"bar": "missed, with an error in a change of 21% (23% among films), against a bar of 11% and 64% for predicting no change", "least_change_taken_as_resolved": "26%"}, "refractive index": {"bar": "missed, with an error in a change of 4.1% among films, against a bar of 3.5% and 19% for predicting no change", "least_change_taken_as_resolved": "7%"}, "dielectric constant κ": {"bar": "missed, with an error in a change of 37% (45% among films), against a bar of 15% and 90% for predicting no change", "least_change_taken_as_resolved": "57%"}, "mean bond length": {"bar": "missed, with an error in a change of 2.7% among films, against a bar of 2% and 22% for predicting no change", "least_change_taken_as_resolved": "4%"}, "mean coordination number": {"bar": "missed, with an error in a change of 13% (15% among films), against a bar of 10% and 69% for predicting no change", "least_change_taken_as_resolved": "17%"}}}, "atoms_in_the_cell": {"Ga": 12, "In": 10, "O": 60, "Zn": 13, "Zr": 7}, "density_g_per_cm3": 5.879, "youngs_modulus_gpa": 112.551, "mean_coordination": 5.048, "mean_bond_length_angstrom": 2.03, "formation_energy_ev_per_atom": -2.17, "bulk_modulus_gpa": 111.017, "shear_modulus_gpa": 42.28, "failures": [], "structure_from_the_learned_potential": {"cubic_cell_side_angstrom": 10.831, "positions_angstrom": {"Ga": [[0.089, 2.633, 7.766], [10.629, 1.41, 1.249], [1.497, 4.474, 2.001], [0.326, 8.218, 9.621], [9.904, 0.207, 9.287], [4.507, 3.042, 3.134], [3.297, 5.608, 9.945], [3.047, 2.371, 6.158], [6.901, 10.057, 9.841], [5.956, 7.216, 10.705], [8.108, 0.195, 1.994], [5.017, 0.298, 1.125]], "In": [[3.156, 7.937, 7.985], [0.415, 8.323, 6.061], [5.248, 2.205, 8.931], [2.025, 0.273, 8.048], [8.263, 8.11, 8.05], [0.113, 5.364, 9.877], [3.041, 9.586, 4.74], [8.387, 8.632, 4.52], [3.167, 7.586, 1.931], [7.662, 4.453, 9.02]], "O": [[10.759, 5.51, 1.968], [9.892, 10.564, 1.739], [8.982, 3.37, 7.496], [0.288, 5.0, 5.144], [4.157, 1.203, 10.581], [9.971, 7.159, 10.56], [0.363, 2.822, 2.426], [5.317, 4.545, 2.394], [4.103, 8.028, 3.77], [10.393, 8.069, 7.941], [6.137, 3.127, 4.486], [6.217, 3.574, 7.582], [1.906, 9.702, 6.528], [6.834, 0.027, 0.634], [0.31, 4.561, 7.924], [6.739, 2.924, 10.29], [5.28, 1.485, 2.466], [1.238, 1.872, 6.354], [2.18, 6.917, 6.351], [1.542, 8.694, 1.27], [8.625, 1.968, 2.046], [1.614, 0.941, 0.875], [1.494, 2.113, 9.058], [7.105, 7.669, 1.289], [9.271, 2.297, 4.915], [7.238, 10.101, 3.327], [2.447, 5.802, 2.966], [9.578, 7.841, 2.739], [6.97, 0.837, 5.902], [4.494, 8.712, 6.569], [9.204, 4.543, 10.641], [6.82, 5.616, 10.583], [10.181, 0.88, 7.626], [3.162, 9.679, 9.169], [7.952, 4.744, 5.386], [6.201, 0.351, 8.591], [7.177, 8.891, 6.404], [4.519, 9.406, 1.446], [1.28, 8.033, 4.095], [1.673, 10.705, 3.547], [10.115, 9.867, 4.814], [3.172, 3.976, 6.971], [2.934, 3.138, 1.887], [0.6, 10.036, 9.665], [9.824, 1.641, 10.421], [4.213, 6.679, 0.377], [6.811, 7.279, 4.009], [1.727, 6.909, 9.458], [3.222, 2.561, 4.365], [4.639, 0.005, 5.012], [6.364, 8.368, 9.329], [8.366, 6.076, 7.954], [8.205, 4.912, 2.645], [9.512, 7.168, 5.579], [3.969, 1.228, 7.37], [8.631, 9.754, 9.366], [4.143, 3.844, 10.035], [5.025, 5.742, 5.35], [1.801, 4.577, 0.025], [4.279, 6.228, 8.5]], "Zn": [[5.973, 8.591, 2.634], [4.831, 4.936, 7.134], [3.23, 6.399, 4.695], [1.941, 1.716, 3.14], [10.396, 0.819, 5.566], [2.293, 10.052, 0.055], [8.413, 2.818, 0.35], [6.119, 0.832, 4.08], [0.299, 6.327, 3.695], [9.413, 3.37, 3.275], [1.7, 5.057, 6.546], [5.664, 4.229, 0.536], [5.682, 7.588, 5.591]], "Zr": [[8.837, 6.385, 1.335], [6.582, 5.15, 3.907], [7.601, 2.732, 5.992], [0.315, 9.308, 2.804], [2.603, 2.508, 10.739], [5.595, 10.439, 6.769], [9.559, 5.304, 6.425]]}}, "structure_relaxed_by_dft": {"cubic_cell_side_angstrom": 10.778, "positions_angstrom": {"Ga": [[0.059, 2.604, 7.728], [10.562, 1.404, 1.245], [1.465, 4.464, 1.978], [0.433, 8.227, 9.752], [9.882, 0.217, 9.262], [4.454, 3.06, 3.122], [3.27, 5.583, 9.874], [3.031, 2.322, 6.127], [6.86, 10.008, 9.791], [5.905, 7.198, 10.642], [8.021, 0.164, 1.996], [4.935, 0.34, 1.101]], "In": [[3.173, 7.873, 7.907], [0.453, 8.283, 6.048], [5.213, 2.21, 8.887], [2.026, 0.236, 8.039], [8.35, 8.083, 8.084], [0.096, 5.364, 9.788], [3.047, 9.541, 4.668], [8.357, 8.604, 4.534], [3.049, 7.548, 1.853], [7.631, 4.436, 9.0]], "O": [[10.698, 5.541, 1.905], [9.805, 10.491, 1.686], [8.945, 3.344, 7.508], [0.278, 4.959, 5.069], [4.096, 1.217, 10.469], [9.867, 7.144, 10.478], [0.346, 2.829, 2.416], [5.289, 4.562, 2.401], [4.121, 8.023, 3.607], [10.471, 8.066, 7.987], [6.095, 3.088, 4.492], [6.214, 3.556, 7.548], [1.913, 9.689, 6.451], [6.731, 10.77, 0.654], [0.319, 4.557, 7.843], [6.686, 2.929, 10.265], [5.241, 1.511, 2.442], [1.214, 1.852, 6.314], [2.199, 6.867, 6.283], [1.369, 8.551, 1.082], [8.556, 1.935, 2.082], [1.606, 0.948, 0.893], [1.456, 2.104, 8.994], [6.985, 7.686, 1.327], [9.248, 2.284, 4.925], [7.143, 10.022, 3.336], [2.442, 5.773, 2.932], [9.506, 7.8, 2.741], [6.95, 0.795, 5.877], [4.486, 8.646, 6.456], [9.167, 4.52, 10.6], [6.863, 5.628, 10.601], [10.072, 0.85, 7.569], [3.212, 9.589, 9.075], [7.935, 4.691, 5.377], [6.205, 0.378, 8.541], [7.193, 8.832, 6.449], [4.134, 9.489, 1.268], [1.305, 7.996, 4.027], [1.671, 10.613, 3.454], [10.085, 9.815, 4.752], [3.159, 3.925, 6.972], [2.919, 3.141, 1.865], [0.679, 10.067, 9.626], [9.764, 1.677, 10.369], [4.19, 6.617, 0.39], [6.833, 7.2, 4.082], [1.766, 6.849, 9.419], [3.161, 2.575, 4.339], [4.588, 0.06, 4.999], [6.336, 8.324, 9.253], [8.337, 6.054, 7.927], [8.178, 4.869, 2.631], [9.501, 7.153, 5.613], [3.961, 1.199, 7.345], [8.622, 9.703, 9.428], [4.116, 3.841, 9.983], [5.008, 5.71, 5.335], [1.753, 4.54, 0.003], [4.33, 6.207, 8.462]], "Zn": [[5.896, 8.463, 2.738], [4.813, 4.887, 7.103], [3.275, 6.401, 4.624], [1.941, 1.683, 3.082], [10.386, 0.79, 5.537], [2.474, 10.007, 0.11], [8.344, 2.812, 0.403], [6.077, 0.866, 4.064], [0.27, 6.314, 3.657], [9.378, 3.356, 3.294], [1.715, 4.996, 6.445], [5.611, 4.247, 0.545], [5.818, 7.458, 5.769]], "Zr": [[8.747, 6.334, 1.283], [6.567, 5.114, 3.908], [7.576, 2.685, 5.994], [0.276, 9.244, 2.732], [2.543, 2.512, 10.669], [5.56, 10.38, 6.748], [9.537, 5.269, 6.405]]}}, "run_times": ["melt and quench on the learned potential PET-MAD-S 1.6, 5 runs (98 to 102 atoms): 2,147 to 3,489 s each on 16 vCPUs (AMD EPYC, Intel Xeon).", "r²SCAN+rVV10 relaxation in VASP, 6 runs (98 to 102 atoms): 856 to 4,931 s each on 16 vCPUs (AMD EPYC, Intel Xeon).", "r²SCAN response to a field in VASP, 4 runs (98 to 100 atoms): 1,196 to 3,433 s each on 16 vCPUs (AMD EPYC).", "r²SCAN+rVV10 force constants in VASP, 4 runs (98 to 100 atoms): 1,484 to 4,571 s each on 16 vCPUs (AMD EPYC, Intel Xeon).", "r²SCAN+rVV10 elastic constants in VASP, 6 runs (98 to 102 atoms): 2,238 to 3,769 s each on 16 vCPUs (AMD EPYC, Intel Xeon).", "HSE06 levels in VASP, 4 runs (98 to 100 atoms): 220 to 369 s each on 16 vCPUs (AMD EPYC).", "r²SCAN optical spectrum in VASP, 4 runs (98 to 100 atoms): 1,596 to 2,346 s each on 16 vCPUs (AMD EPYC, Intel Xeon).", "melt and quench on the learned potential PET-MAD-S 1.6 (with VASP's single points, to correct its pressure) (98 atoms): 2,849 s on 16 vCPUs (Intel Xeon)."]}